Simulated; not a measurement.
{"formula": "Cd4TeSeS2", "space_group": "I-42m", "property": "relaxed structure and formation energy", "method": {"name": "r²SCAN+rVV10", "program": "dft", "known_error": "On compounds with a large volume per atom in our tests, it missed measured formation enthalpies by 0.06 eV per atom and volumes by 1.7% on average. Its competing phases and elements may have used any of our builds. Put on one zero, their energies agreed within 0.13 meV per atom in nine of ten, but about one magnetic run in fifty ended in another state."}, "notes": ["A learned potential took the relaxation's first steps, and DFT finished it. No distortion of lower symmetry was looked for, except any that an order of spins or orbitals brings, so the crystal may be unstable against one.", "The values with spin–orbit coupling rest on a further run, with no atom moved. All the others leave it out.", "The hull is built from a list of measured and predicted phases of these elements, in the same method. Most of those were relaxed by a learned potential and then loosely by DFT, which in a few left the potential's cell as it was.", "Our list of phases has no other structure of this formula, so none was compared.", "Without spin–orbit coupling, a narrow gap in r²SCAN+rVV10 of a compound of Sb, Te, Hg or Tl can be too wide as well as too narrow.", "With spin–orbit coupling a gap in r²SCAN+rVV10 is usually too narrow, so it needn't be nearer the real one than the gap without."], "structure": {"cell": {"a": 6.09, "c": 12.104}, "sites": [["Cd", "8i", 0.2392, 0.2392, 0.3644], ["Te", "2a", 0, 0, 0], ["Se", "2b", 0, 0, 0.5], ["S", "4d", 0, 0.5, 0.25]], "relaxed_in": "r²SCAN+rVV10", "before_relaxation": {"source": "a calculated one from the Alexandria database", "space_group": "I-42m", "cell": {"a": 6.165, "c": 12.316}, "sites": [["Cd", "8i", 0.2399, 0.2399, 0.3647], ["Te", "2a", 0, 0, 0], ["Se", "2b", 0, 0, 0.5], ["S", "4d", 0, 0.5, 0.25]]}}, "values": {"formation_energy_eV_per_atom": -0.68, "energy_above_hull_meV_per_atom": 24, "cohesive_energy_eV_per_atom": 2.76, "band_gap_eV": 1.09, "gap_is_direct": true, "least_direct_gap_eV": 1.09, "density_g_per_cm3": 5.33, "volume_Å3_per_atom": 28.06, "magnetic_order": "none", "formation_energy_with_spin_orbit_eV_per_atom": -0.676, "band_gap_with_spin_orbit_eV": 0.95, "least_direct_gap_with_spin_orbit_eV": 0.95, "dimensions_of_bonding": 3, "is_polar": false, "nearest_neighbours_Å": {"Cd–S": 2.56, "Cd–Se": 2.63, "Cd–Te": 2.78}, "neighbours": {"Cd": "2 S at 2.56 Å, 1 Se at 2.63 Å and 1 Te at 2.78 Å [CdS₂SeTe tetrahedron, angles 105 to 114°]", "Te": "4 Cd at 2.78 Å", "Se": "4 Cd at 2.63 Å", "S": "4 Cd at 2.56 Å"}, "lowest_mixture_of_other_formulas": [{"formula": "CdS", "space_group": "P6_3mc", "share_of_atoms": 0.5, "formation_energy_eV_per_atom": -0.786, "structure_is_from": "the Materials Project"}, {"formula": "CdSe", "space_group": "P6_3mc", "share_of_atoms": 0.25, "formation_energy_eV_per_atom": -0.726, "structure_is_from": "the Materials Project"}, {"formula": "CdTe", "space_group": "F-43m", "share_of_atoms": 0.25, "formation_energy_eV_per_atom": -0.517, "structure_is_from": "the Materials Project"}], "energy_above_that_mixture_meV_per_atom": 24}, "notes_on_the_results": {"notes": ["Through its 1 Te, 1 Se and 2 S, Cd shares corners with 12 Cd (Cd–S/Se/Te–Cd 103 to 115°).", "The formation energy is relative to hcp Cd, trigonal Te, trigonal Se and orthorhombic S₈.", "No moments survive from a start with parallel spins.", "The band gap is direct, at Γ."]}, "run_times": {"relaxation_and_ground_state": ["The learned potential PET-MAD, first guess at the structure, which DFT may not use (8 atoms): 12 s on 4 vCPUs (AMD EPYC).", "r²SCAN+rVV10 single point, 3 runs (8 atoms): from 8 s (32 k-points) to 15 s (200 k-points) on 4 vCPUs (AMD EPYC), summing to 37 s.", "r²SCAN+rVV10 relaxation (8 atoms, 36 k-points, 5 steps): 12 s on 4 vCPUs (AMD EPYC).", "r²SCAN+rVV10 single point with band energies, 2 runs (8 atoms, 75 k-points): 8 s (bands at 3 k-points) and 18 s (bands at 49 k-points) on 4 vCPUs (AMD EPYC).", "r²SCAN+rVV10+SOC single point with band energies (8 atoms, 32 k-points, bands at 7 k-points): 27 s on 4 vCPUs (AMD EPYC).", "r²SCAN+rVV10+SOC single point with band energies (8 atoms, 32 k-points, with a search for the band edges over many further k-points): 9 s on 16 vCPUs (AMD EPYC).", "Together these used 10 vCPU-minutes."]}}